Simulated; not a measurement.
{"step": "CH3CH2CH3* → CH3CH2CH2* + H*", "face": "Al₃Ta(110)", "about": "Part of a network of reactions for the thermal atomic layer deposition of Al3Ta on itself. The slab was cut from the crystal at rev-vdW-DF2's lattice (a = 3.846, c = 8.550 Å), and is 8.1 Å thick, with its lowest 57% of atoms held and Al outermost. In rev-vdW-DF2 it had the lowest surface energy of 23 endings of 9 low-index faces that aren't polar, each in its smallest cell, at chemical potentials midway between those of the film's equilibria with its two neighbouring solids. In rev-vdW-DF2's tests of this slab with Cl, CO and an adatom, a finer k-mesh than the energies' moved an energy of adsorption by up to 0.01 eV (0.7%), a wider cell (where the site was the same) by 0.01 eV (0.6%), and more held layers by 0.04 eV (2.3%), where the percentages are of those energies' mean size.", "method": "Plane-wave PAW DFT in our DFT code. rev-vdW-DF2 made the structures and vibrations, from starts that learned potentials proposed, and r²SCAN+rVV10, optB88-vdW and RPBE are single points on those structures. optB88-vdW is close kin to rev-vdW-DF2, so their agreement shows little, and RPBE has no dispersion, so it binds large fragments too weakly. A star marks what is adsorbed. Each fragment is alone in its cell on a clean face, where a film that grows is crowded and rough. Energies are electronic, with no zero-point energy unless they say so. The slab is Al66Ta18, with its lowest 48 atoms held, in a cell of 1.40 nm² by 25 Å, with a dipole correction. Its k-mesh is 2×2 shifted for structures and 3×3 for energies, which are extrapolated from a Gaussian smearing of 0.2 eV. Each energy had a search for lower electronic states. rev-vdW-DF2's also tested for a magnet, and the other methods have spin only where it found one. Wavenumbers are with the slab held still, so by the reduced mass the stretch of a bond to one of its atoms is too low, by up to about half where that atom is much the lighter. Reactants and products are each at their lowest found, and apart, from runs that aren't among those timed here. Free molecules and solids were relaxed in rev-vdW-DF2 too, in cells and meshes of their own, and each method has one cutoff for them and the slab. Atoms count as bonded within 1.22 times the sum of their covalent radii plus 0.1 Å, and hollows of different stacking aren't told apart.", "search": "The learned potential PET-MAD began 18 scans and 40 guesses with the bonds half made, and refined the lowest, which it also tried at 24 other places. Another learned potential climbed from 32 copies of the lowest tops. DFT tried 4 of the lowest paths, and a lower one may exist. Moves between sites and conformers are taken to be faster than the step. One calculator jumped between all these structures, which is the likely cause of any warning on its trajectory's energy.", "known_errors": ["Against 15 barriers of small molecules on Ru, Rh, Ir and NiAl, derived from measurements (three are those of functionals that match molecular beams, one of them RPBE), the mean absolute error was 0.41 eV (46% of the mean size) in rev-vdW-DF2, 0.50 (55%) in r²SCAN+rVV10, 0.35 (39%) in optB88-vdW and 0.16 (18%) in RPBE. On average rev-vdW-DF2 put the 7 from the gas 0.56 eV (77%) too low, the 5 splittings on the surface 0.29 eV (31%) too low and the 3 recombinations 0.28 eV (22%) too high. In rev-vdW-DF2, 29 differences between them of over 0.2 eV (0.87 on average) were 58% off, and 86% had the right sign. So rev-vdW-DF2 missed our pass mark (0.2 eV and 25%, with differences under 50% off and 85% right in sign). RPBE met it. Trends between faces are barely tested. No measured case had a halogen, a precursor or a large ligand, or was on Mo or a silicide.", "A random 162 steps were searched again on PET-MAD alone, about three times as hard and from another seed. In rev-vdW-DF2 its top was over 0.1 eV lower (about 14% of a typical barrier) in 24, and that much higher in 11. Only 10 of the lower ones were converged saddles that lead to the products, and those were at most 0.5 eV lower.", "As a test of the program alone, VASP made r²SCAN+rVV10 single points on the same structures for 1099 steps of smaller fragments without spin. Its barriers differed from our DFT code's by a mean 0.004 eV (0.6% of their mean size), and by at most 0.03."], "outcome": "The top is a saddle that was converged on DFT's forces, with a negative curvature along its mode. DFT relaxations from its two sides gave the structures before and after it. Those could stop at 0.05 eV/Å, so either may be a shelf and no true minimum.", "top_above_the_reactants_eV": {"rev-vdW-DF2": 1.63, "r²SCAN+rVV10": 1.7, "optB88-vdW": 1.66, "RPBE": 1.85, "range": "0.22 eV, 13% of their mean size (0.07 eV without RPBE)"}, "top_above_the_free_molecule_eV": {"rev-vdW-DF2": 1.34, "r²SCAN+rVV10": 1.41, "optB88-vdW": 1.31, "RPBE": 1.97, "range": "0.66 eV, 44% of their mean size (0.10 eV without RPBE)", "signs": "agree"}, "reaction_energy_eV": {"rev-vdW-DF2": 0.56, "r²SCAN+rVV10": 0.64, "optB88-vdW": 0.53, "RPBE": 0.77, "range": "0.24 eV, 38% of their mean size (0.11 eV without RPBE)", "signs": "agree"}, "rates": {"about": "By transition-state theory, at kT/h over the highest in free energy of the top and the two sides, with no tunnelling, diffusion or count of equivalent paths. Where two fragments meet, a constant is per site, and is to be multiplied by both coverages. The adsorbate's atoms vibrate harmonically on a rigid slab, with imaginary modes and those under 50 cm⁻¹ raised to that, which understates the entropy of what is loosely bound.", "°C": [200, 300, 400], "forward": {"rev-vdW-DF2_zero_point_change_to_the_top_eV": -0.18, "rev-vdW-DF2_prefactor_over_the_top_at_300_°C_per_s": "2.5e+11", "log10_rate_constant_per_s": {"rev-vdW-DF2": [-4.0, -1.3, 0.6], "r²SCAN+rVV10": [-4.8, -1.9, 0.1], "optB88-vdW": [-4.4, -1.6, 0.3], "RPBE": [-6.4, -3.3, -1.1], "range": [2.4, 2.0, 1.7], "range_without_RPBE": [0.8, 0.6, 0.5]}}, "backward": {"rev-vdW-DF2_zero_point_change_to_the_top_eV": -0.02, "rev-vdW-DF2_prefactor_over_the_top_at_300_°C_per_s": "6.6e+12", "log10_rate_constant_per_s": {"rev-vdW-DF2": [1.7, 3.7, 5.1], "r²SCAN+rVV10": [1.8, 3.7, 5.1], "optB88-vdW": [0.9, 3.1, 4.5], "RPBE": [1.5, 3.5, 5.0], "range": [0.9, 0.6, 0.6], "range_without_RPBE": [0.9, 0.6, 0.6]}}, "from_the_gas": {"about": "Of an ideal gas that is trapped at every collision, and then either leaves or takes this step, on 15 sites a nm².", "collisions_per_site_and_s_at_10_Pa": [12000.0, 11000.0, 10000.0], "log10_chance_per_collision": {"rev-vdW-DF2": [-16.3, -13.9, -12.2], "r²SCAN+rVV10": [-17.1, -14.6, -12.8], "optB88-vdW": [-16.0, -13.7, -12.0], "RPBE": [-23.0, -19.5, -17.0], "range": [7.0, 5.8, 5.0], "range_without_RPBE": [1.1, 0.9, 0.8]}}}, "in_rev-vdW-DF2": {"apart": {"CH3CH2CH3*": "no bond to the slab", "CH3CH2CH2*": "C to 1 Al", "H*": "H to 2 Al"}, "along_the_path": {"before": {"eV_against_the_top_on_the_structures_mesh": -1.62, "parting_C1–H4_Å": 1.11, "bonded": "no bond to the slab"}, "top": {"eV_against_the_top_on_the_structures_mesh": 0.0, "parting_C1–H4_Å": 1.67, "bonded": "C to 1 Al; H to 2 Al"}, "after": {"eV_against_the_top_on_the_structures_mesh": -0.89, "parting_C1–H4_Å": 2.75, "bonded": "C to 1 Al; H to 2 Al"}}, "at_the_top": {"bonds_to_the_slab_Å": {"C1–Al(s)": [2.25], "H4–Al(s)": [1.73, 1.97]}, "own_bonds_Å": {"C1–C5": 1.52, "C5–C8": 1.53}, "bader_charge_e": -0.98, "bader_charges_e": {"C1": -0.39, "C5": 0.06, "C8": 0.02}, "work_function_eV": {"clean": 4.01, "with_it": 3.9}, "largest_move_of_a_slab_atom_Å": 0.18, "wavenumbers_cm-1": "1187i 49 64 107 128 180 238 326 377 546 687 776 862 922 986 1051 1092 1155 1243 1317 1350 1362 1420 1437 1440 1451 2888 2902 2911 2919 2962 2972 3002", "structure_Å": "C1 0.00 0.00 2.42; H2 -0.82 0.52 2.94; H3 0.84 0.72 2.40; H4 -1.23 -0.27 1.33; C5 0.36 -1.32 3.08; H6 0.77 -1.12 4.09; H7 1.17 -1.81 2.51; C8 -0.83 -2.27 3.20; H9 -1.65 -1.82 3.77; H10 -1.23 -2.54 2.20; H11 -0.54 -3.21 3.70; Al(s) 0.04 -0.07 0.18; Al(s) -2.70 -0.08 0.03"}}, "notes": ["In RPBE the reactant lies above the free molecule at this structure, so that method's rates here mean little.", "No barrier was sought between the gas and its adsorbed state."], "run_times": ["a search for a fragment's poses with the learned potential PET-MAD (95 atoms): 566 s on 16 vCPUs (AMD EPYC).", "a search for a step's saddles with the learned potential PET-MAD (95 atoms): 1,251 s on 16 vCPUs (Intel Xeon).", "rev-vdW-DF2 search for a saddle and its ends in our DFT code, with the learned potential PET-MAD choosing the steps, 2 runs (95 atoms): 578 to 785 s each on 16 vCPUs (AMD EPYC).", "rev-vdW-DF2 relaxation of a slab in our DFT code (84 atoms): 35 s on 16 vCPUs (AMD EPYC).", "rev-vdW-DF2 single point on a slab in our DFT code, with a search for lower electronic states, 3 runs (84 to 95 atoms): 18 to 317 s each on 16 vCPUs (AMD EPYC, Intel Xeon).", "r²SCAN+rVV10 single point on a slab in our DFT code, with a search for lower electronic states, 2 runs (84 to 95 atoms): 126 to 199 s each on 16 vCPUs (AMD EPYC, Intel Xeon).", "optB88-vdW single point on a slab in our DFT code, with a search for lower electronic states, 2 runs (84 to 95 atoms): 29 to 77 s each on 16 vCPUs (AMD EPYC, Intel Xeon).", "RPBE single point on a slab in our DFT code, with a search for lower electronic states, 2 runs (84 to 95 atoms): 28 to 162 s each on 16 vCPUs (AMD EPYC, Intel Xeon).", "searches for saddles and their ends with a learned potential, and not DFT (95 atoms): 24 s on one shared H100.", "rev-vdW-DF2 force constants of an adsorbate by finite differences in our DFT code, 2 runs (95 atoms): 1,651 to 4,763 s each on 16 vCPUs (Intel Xeon)."]}